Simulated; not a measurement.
{"molecule": "As(OH)(OiPr)2", "what": "The cross section and rate for the ionisation of hydroxydiisopropoxyarsine by electrons, with its polarisability, in the gas", "formula": "C6H15AsO3", "ligands": {"OH": "hydroxo", "OiPr": "isopropoxo"}, "about": "Each species is calculated as one molecule in vacuum, in its lowest form found. Molecules are chosen to fill series, and some have never been made.", "series": ["The ions of M(OH)(OiPr)2, in the gas", "The ions of As(OH)X2, in the gas"], "method": {"structure": "The lowest form found of the neutral, a singlet, from starts that the learned potential OrbMol-v2 proposed. It was relaxed in ωB97X-D3(BJ), in PySCF.", "cross_section": "The binary-encounter-Bethe (BEB) model of Kim and Rudd (Phys. Rev. A 50, 3954), a formula with no fitted constant, on the binding and kinetic energies of Hartree–Fock orbitals from PySCF 2.15.1. Those are in def2-TZVP. The level with the largest share (87%) of the orbital that ωB97X-D3(BJ)'s ion lacks is moved to ωB97M-V's vertical ionisation energy, as is any that lies above that, and the others keep Hartree–Fock's energies, which are often too deep. The rates depend strongly on those levels, so they're rougher than the peak. It's the total over all the ions that a collision gives, but leaves out excitation followed by autoionisation. Orbitals of like energies are listed together. Atoms beyond Ne have that basis uncontracted, and SBKJC core potentials, after Huo and Kim (Chem. Phys. Lett. 319, 576). Ionisation from those cores is left out.", "on_G₀W₀'s_levels": "The same sum, on ωB97X-D3(BJ)'s orbitals in that basis, with their binding energies from PySCF's G₀W₀ (density-fitted, by analytic continuation), and with no level moved. Each estimates a band of the photoelectron spectrum, without spin–orbit coupling, though beyond about 20 eV a real band often breaks up into satellites. Levels that DFT puts deeper than 40 eV only keep DFT's energies, and are marked so. A level's make-up is Löwdin's, in the free atoms' orbitals.", "dipole_and_polarisability": "ωB97M-V without its VV10 term, in PySCF, with all electrons in x2c-TZVPPall and diffuse functions. The polarisability is the electronic part alone, from the dipole in small static fields."}, "checks_against_measurements": ["On 13 measured peak cross sections of main-group molecules (etchants, CO2 and halides of Si, Ga, Ge and Sn), BEB on Hartree–Fock's levels is off by a mean of 1.54 Å² (20.6%), and it misses the limits that were set beforehand (20% in values, 50% in their differences, and 85% of those with the right sign). Its mean signed error is -9.8%, and its largest is 3.71 Å². Its differences between related molecules are 38% off, and 10 of the 11 that are clearly not zero have the right sign. On those 13, BEB on G₀W₀'s levels is off by 22.7%, and misses the limits too. On 7 more (alcohols, oxides of nitrogen and C2H2), which are too few to judge, the two are off by 12.5% and 20.6%, or 16.1% and 19.5% with a rough value for SiMe4.", "The rates, and the cross sections away from the peak, aren't checked.", "On 240 measured photoelectron bands up to 20 eV, of 50 small closed-shell molecules with no metal (matched in order), G₀W₀ is off by a mean of 0.24 eV (1.6%) and at most 1.0 eV, which passes the limit of 3% that was set beforehand. On 58 measured first bands of closed shells, many with heavy atoms, G₀W₀ is off by a mean of 0.15 eV (1.3%) and at most 0.5 eV, which passes the limit of 3% that was set beforehand. Radicals' aren't checked.", "On 16 measured polarisabilities (of hydrides, halides, three metallocenes and OsO4), ωB97M-V is off by a mean of 0.31 Å³ (3.6%), which passes the limit of 6% that was set beforehand, as do its trends. It had no case like this one, so this counts as unchecked."], "vertical_ionisation_energy_eV": {"ωB97M-V": 9.68, "PBE0-D3(BJ)": 9.38, "r²SCAN-D4": 9.11, "B2GP-PLYP-D3(BJ)": 9.74}, "Hartree–Fock_orbitals_[binding_eV,kinetic_eV,electrons]": [[10.7, 38.3, 2, "moved to the ionisation energy"], [12.0, 53.6, 2], [12.3, 46.2, 4], [13.1, 38.9, 2], [13.7, 37.2, 2], [13.9, 49.8, 2], [14.0, 42.1, 4], [14.6, 37.7, 2], [14.7, 28.5, 4], [14.7, 33.8, 2], [15.3, 41.0, 2], [15.8, 39.4, 2], [16.5, 36.1, 4], [17.1, 35.6, 4], [18.4, 36.3, 2], [18.9, 42.4, 2], [21.0, 37.6, 2], [21.9, 38.8, 2], [22.7, 36.3, 2], [25.5, 35.1, 4], [28.4, 39.4, 4], [36.1, 70.6, 4], [37.5, 62.5, 2], [305.9, 435.9, 12], [559.4, 794.4, 6]], "BEB_cross_section_Å²": {"10 eV": 0.0398, "12 eV": 0.304, "15 eV": 1.61, "20 eV": 6.15, "30 eV": 13.7, "50 eV": 20.6, "70 eV": 22.5, "100 eV": 22.5, "200 eV": 18.4, "500 eV": 11.0, "1000 eV": 6.73}, "its_peak": {"eV": 82, "Å²": 22.8}, "BEB_rate_coefficient_for_Maxwellian_electrons_m³_per_s": {"kT = 2 eV": {"value": 2.8e-16, "with_the_methods'_highest_and_lowest_ionisation_energies": [2.7e-16, 3.3e-16]}, "kT = 3 eV": {"value": 2.7e-15, "with_the_methods'_highest_and_lowest_ionisation_energies": [2.7e-15, 3e-15]}, "kT = 5 eV": {"value": 2.2e-14, "with_the_methods'_highest_and_lowest_ionisation_energies": [2.2e-14, 2.3e-14]}, "kT = 10 eV": {"value": 1.3e-13, "with_the_methods'_highest_and_lowest_ionisation_energies": [1.3e-13, 1.4e-13]}}, "on_G₀W₀'s_levels": {"G₀W₀_levels_[binding_eV,kinetic_eV,electrons,make-up]": [[9.9, 46.7, 2, "46% O 2p, 22% As 4p"], [10.4, 60.2, 2, "74% O 2p"], [11.0, 51.1, 4, "53% O 2p, 23% C 2p"], [12.0, 45.9, 2, "44% O 2p, 30% C 2p"], [12.4, 45.7, 2, "46% O 2p, 31% C 2p"], [12.7, 39.9, 2, "43% C 2p, 27% H 1s"], [12.8, 44.9, 2, "38% C 2p, 36% O 2p"], [13.0, 37.3, 2, "49% C 2p, 30% H 1s"], [13.5, 36.2, 4, "42% C 2p, 26% H 1s"], [13.9, 29.1, 4, "56% C 2p, 35% H 1s"], [13.9, 38.6, 2, "37% C 2p, 33% O 2p"], [14.6, 38.4, 2, "40% C 2p, 24% H 1s"], [15.0, 34.5, 4, "56% C 2p"], [15.7, 33.4, 4, "54% C 2p"], [16.8, 36.5, 2, "40% C 2p, 34% O 2p"], [17.3, 41.7, 2, "52% O 2p"], [18.9, 38.6, 2, "30% C 2p, 25% H 1s"], [19.6, 40.1, 2, "27% H 1s, 26% C 2s"], [20.4, 36.6, 2, "36% O 2p, 29% As 4s"], [22.6, 36.0, 4, "48% C 2s, 32% H 1s"], [24.7, 40.7, 4, "52% C 2s, 20% H 1s"], [30.5, 70.6, 4, "68% O 2s"], [31.7, 60.8, 2, "60% O 2s"], [279.9, 435.5, 12, "99% C 1s", "DFT's"], [522.9, 793.8, 6, "100% O 1s", "DFT's"]], "BEB_cross_section_Å²": {"10 eV": 0.00709, "12 eV": 0.505, "15 eV": 2.7, "20 eV": 8.3, "30 eV": 16.8, "50 eV": 24.2, "70 eV": 26.1, "100 eV": 25.7, "200 eV": 20.7, "500 eV": 12.3, "1000 eV": 7.5}, "its_peak": {"eV": 78, "Å²": 26.2}, "BEB_rate_coefficient_for_Maxwellian_electrons_m³_per_s": {"kT = 2 eV": 4.1e-16, "kT = 3 eV": 3.9e-15, "kT = 5 eV": 2.9e-14, "kT = 10 eV": 1.7e-13}, "agreement": "Its first level, at 9.93 eV, is 3% above ωB97M-V's vertical ionisation energy. Its peak is 15% above that on Hartree–Fock's levels, and its rate at kT = 3 eV is 43% above theirs."}, "in_ωB97M-V": {"dipole_moment_D": 2.22, "mean_polarisability_Å³": 17.5}, "atoms_in_ωB97X-D3(BJ)_Å": "As 0.000 0.000 0.000; O 0.613 0.776 -1.468; H 0.099 1.578 -1.643; C -3.021 2.269 1.298; C -1.834 1.352 1.557; C -1.075 1.715 2.828; O -0.962 1.446 0.419; H -3.737 2.226 2.134; H -3.542 1.975 0.375; H -2.677 3.310 1.185; H -2.205 0.313 1.640; H -0.689 2.744 2.756; H -1.732 1.647 3.710; H -0.221 1.037 2.984; C -1.871 -1.127 -2.963; C -2.237 -0.555 -1.599; C -3.630 -0.964 -1.140; O -1.294 -1.028 -0.623; H -2.580 -0.781 -3.733; H -0.857 -0.813 -3.250; H -1.900 -2.228 -2.930; H -2.190 0.548 -1.641; H -3.695 -2.061 -1.060; H -4.393 -0.620 -1.856; H -3.858 -0.533 -0.153", "run_times": ["ωB97X-D3(BJ) relaxations of a neutral species, with its vibrations, and its single points in four functionals and with spin–orbit coupling, and its ions at that structure, its Hartree–Fock orbitals and its dipole in small fields, in PySCF (25 atoms): 1,090 s on 16 vCPUs (AMD EPYC).", "ωB97X-D3(BJ) single points of a neutral and its cation, with the neutral's Hartree–Fock orbitals and G0W0 levels, in PySCF (25 atoms): 261 s on 16 vCPUs (Intel Xeon)."]}